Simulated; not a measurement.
{"formula": "SnSb2Te4", "space_group": "R-3m", "property": "band gap under pressure", "method": {"name": "r²SCAN+rVV10, from cells of slightly less and more volume with the shape and atoms relaxed, at 0 K", "program": "dft", "known_error": "In our tests of r²SCAN on nine mostly stiff crystals without moments, the gap's dE/d ln V was on average 1.0 eV from the measured one and its dE/dP 7 meV per GPa, though a soft crystal's error per GPa can be many times that."}, "notes": ["Its molecules, chains or layers are only weakly bound to one another, so the modulus, and any slope per GPa, is rough.", "The remaining notes are on the crystal's structure and ground state.", "Without spin–orbit coupling, a narrow gap in r²SCAN+rVV10 of a compound of Sb, Te, Hg or Tl can be too wide as well as too narrow.", "With spin–orbit coupling a gap in r²SCAN+rVV10 is usually too narrow, so it needn't be nearer the real one than the gap without."], "caution": "Some of these results are doubtful; see the notes after them.", "values": {"gap_slope_with_pressure_meV_per_GPa": -151, "gap_slope_with_log_volume_eV": 4.84, "least_direct_gap_slope_with_log_volume_eV": 4.55, "hydrostatic_bulk_modulus_GPa": 32.0}, "measured": ["Measured: bulk modulus 31.6 GPa (300 K, high-pressure powder XRD)."], "structure": {"cell": {"a": 4.337, "c": 41.917}, "sites": [["Sn", "3a", 0, 0, 0], ["Sb", "6c", 0, 0, 0.4254], ["Te", "6c", 0, 0, 0.1317], ["Te", "6c", 0, 0, 0.2884]], "relaxed_in": "r²SCAN+rVV10", "starting_structure": "a calculated one from the Materials Project"}, "ground_state": {"method": "r²SCAN+rVV10", "program": "dft", "energy_above_hull_meV_per_atom": 1, "band_gap_eV": 0.34, "band_gap_with_spin_orbit_eV": 0.0, "magnetic_order": "none"}, "notes_on_the_results": {"notes": ["With 1% less and more volume (steps of 0.01 in ln V), and the shape and atoms relaxed, the pressure changes by +0.34 and −0.30 GPa, which is a bulk modulus of 32.0 GPa. Each 1% of volume changes a by 0.19% and c by 0.61%.", "The r²SCAN+rVV10 gap changes by −48 meV when squeezed and by +49 meV when stretched, so dE/d ln V is 4.84 eV and dE/dP is −151.3 meV per GPa.", "The least direct gap changes by −45 meV when squeezed and by +46 meV when stretched, so its dE/d ln V is 4.55 eV and its dE/dP is −142.1 meV per GPa.", "Spin–orbit coupling closes the gap in r²SCAN+rVV10, so these values, which leave it out, may be far off."]}, "run_times": {"this_property": ["r²SCAN+rVV10 relaxation in a fixed cell, 7 runs (7 atoms, 196 k-points): from 4 s (1 step) to 10 s (4 steps) on 16 vCPUs (AMD EPYC), summing to 47 s.", "r²SCAN+rVV10 single point with band energies, 3 runs (7 atoms, 98 k-points, bands at 28 k-points): 11 to 12 s each on 4 vCPUs (AMD EPYC), summing to 35 s.", "Together these used 15 vCPU-minutes."]}}